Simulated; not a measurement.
{"formula": "Pt8Cu3B2", "space_group": "C2/m", "property": "relaxed structure and formation energy", "method": {"name": "r²SCAN", "program": "our DFT code", "known_error": "On alloys and other crystals with few anions or none in our tests, it missed measured formation enthalpies by 0.05 eV per atom and volumes by 1.5% on average. Its competing phases and elements may have used any of our builds. Put on one zero, their energies agreed within 0.13 meV per atom in nine of ten, but about one magnetic run in fifty ended in another state."}, "notes": ["A learned potential took the relaxation's first steps, and DFT finished it. No distortion of lower symmetry was looked for, except any that an order of spins or orbitals brings, so the crystal may be unstable against one.", "The values with spin–orbit coupling rest on a further run, with no atom moved. All the others leave it out. In our tests on six compounds, our DFT code and VASP differed by 0.01 eV per atom on average in the coupling's effect on the formation energy.", "The hull is built from a list of measured and predicted phases of these elements, in the same method. Most of those were relaxed by a learned potential and then loosely by DFT, which in a few left the potential's cell as it was.", "In our tests the cohesive energies of 22 transition metals missed by 0.4 eV per atom on average, and a compound carries its elements' errors in proportion.", "The states at the Fermi level are averaged over about 0.1 eV.", "A label such as Pt1 counts that element's sites, in the structure's order.", "The formation energy is relative to fcc Pt, fcc Cu and α-rhombohedral B.", "Our list of phases has no other structure of this formula, so none was compared."], "values": {"formation_energy_eV_per_atom": -0.14, "energy_above_hull_meV_per_atom": 85, "cohesive_energy_eV_per_atom": 5.49, "band_gap_eV": 0.0, "states_at_fermi_level_per_eV_per_atom": 0.41, "unenhanced_sommerfeld_coefficient_mJ_per_K2_per_mol_of_atoms": 0.96, "density_g_per_cm3": 16.06, "volume_Å3_per_atom": 14.1, "magnetic_order": "none", "formation_energy_with_spin_orbit_eV_per_atom": -0.114, "band_gap_with_spin_orbit_eV": 0.0, "states_at_fermi_level_with_spin_orbit_per_eV_per_atom": 0.42, "dimensions_of_bonding": 3, "is_polar": false, "nearest_neighbours_Å": {"Pt–B": 2.03, "Pt–Cu": 2.59}, "neighbours": {"Pt1": "1 B at 2.03 Å, 4 Cu (2 at 2.60, 1 at 2.71 and 1 at 2.72 Å) and 5 Pt (4 at 2.77 and 1 at 2.86 Å)", "Pt2": "2 B at 2.07 and 2.16 Å (133° apart), 2 Cu at 2.61 Å and 6 Pt at 2.78 to 2.86 Å", "Pt3": "1 B at 2.07 Å, 3 Cu (1 at 2.59, 1 at 2.61 and 1 at 2.62 Å) and 5 Pt at 2.74 to 2.83 Å", "Cu1": "8 Pt (4 at 2.62, 2 at 2.71 and 2 at 2.72 Å) and 4 Cu at 2.63 Å [cuboctahedron]", "Cu2": "8 Pt (2 at 2.59, 2 at 2.60 and 4 at 2.61 Å) and 2 Cu at 2.63 Å", "B": "5 Pt (1 at 2.03, 3 at 2.07 and 1 at 2.16 Å)"}, "lowest_mixture_of_other_formulas": [{"formula": "Pt2B", "space_group": "Pnnm", "share_of_atoms": 0.462, "formation_energy_eV_per_atom": -0.285, "structure_is_by_analogy": true}, {"formula": "PtCu", "space_group": "R-3m", "share_of_atoms": 0.385, "formation_energy_eV_per_atom": -0.184, "structure_is_from": "the Materials Project"}, {"formula": "Pt3Cu", "space_group": "Cmmm", "share_of_atoms": 0.154, "formation_energy_eV_per_atom": -0.141, "structure_is_from": "Alexandria"}], "energy_above_that_mixture_meV_per_atom": 85}, "structure": {"cell": {"a": 12.104, "b": 7.956, "c": 3.874, "beta": 100.68}, "sites": [["Pt", "4i", 0.1596, 0, 0.5901], ["Pt", "4i", 0.3825, 0, 0.4446], ["Pt", "8j", 0.1447, 0.2484, 0.081], ["Cu", "2a", 0, 0, 0], ["Cu", "4h", 0, 0.2233, 0.5], ["B", "4i", 0.3119, 0, 0.9162]], "relaxed_in": "r²SCAN", "before_relaxation": {"source": "a calculated one from the Alexandria database", "space_group": "C2/m", "cell": {"a": 12.166, "b": 8.035, "c": 3.943, "beta": 101.7}, "sites": [["Pt", "4i", 0.16, 0, 0.5971], ["Pt", "4i", 0.3819, 0, 0.4422], ["Pt", "8j", 0.1464, 0.248, 0.0894], ["Cu", "2a", 0, 0, 0], ["Cu", "4h", 0, 0.2241, 0.5], ["B", "4i", 0.3152, 0, 0.9155]]}}, "notes_on_the_results": {"notes": ["No lower state came from starting with parallel spins."]}, "run_times": {"relaxation_and_ground_state": ["The learned potential PET-MAD, first guess at the structure, which DFT may not use (13 atoms): 18 s on 4 vCPUs (AMD EPYC).", "Our DFT code, r²SCAN single point, 2 runs (13 atoms): 23 s (48 k-points, spin-polarised) and 25 s (189 k-points, light settings) on 4 vCPUs (Intel Xeon).", "Our DFT code, r²SCAN single point, 3 runs (13 atoms): from 14 s (189 k-points, spin-polarised, light settings) to 21 s (528 k-points) on 16 vCPUs (Intel Xeon), summing to 50 s.", "Our DFT code, r²SCAN relaxation (13 atoms, 210 k-points, 6 steps): 19 s on 16 vCPUs (Intel Xeon).", "Our DFT code, r²SCAN single point with band energies (13 atoms, 250 k-points, bands at 380 k-points): 28 s on 16 vCPUs (Intel Xeon).", "Our DFT code, r²SCAN single point with density of states (13 atoms, 96 k-points, 768-point k-mesh for the density of states): 19 s on 16 vCPUs (Intel Xeon).", "Our DFT code, r²SCAN+SOC single point with density of states (13 atoms, 96 k-points, 768-point k-mesh for the density of states): 67 s on 16 vCPUs (Intel Xeon).", "Together these used 53 vCPU-minutes."]}}